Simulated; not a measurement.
{"formula": "Rb3Y2SbTe6", "space_group": "C2/m", "property": "band gap", "method": {"name": "HSE06, without phonons or spin–orbit coupling, but for the values that name the coupling", "program": "dft", "known_error": "In our tests on 150 semiconductors to which it gave 1 to 4 eV, HSE06 missed the measured gap by 0.3 eV on average, and was up to about 1 eV too narrow in ionic ones."}, "notes": ["HSE06's band edges were sought on its k-mesh, at points where the ground state's bands lie at or near their edges, and where its own levels pointed to a narrower gap. So a place that symmetry doesn't fix is usually taken from those bands, and is only rough.", "The change that spin–orbit coupling makes to the gap is from HSE06 made self-consistent with it.", "In our tests on 16 gaps under 4 eV, HSE06 with the coupling was 0.2 eV narrower than measured on average, and it can be 1 eV narrower in an ionic crystal.", "Coordinates of k are in the reciprocal axes of the conventional cell."], "structure": {"cell": {"a": 7.797, "b": 13.504, "c": 8.804, "beta": 107.17}, "sites": [["Rb", "2a", 0, 0, 0], ["Rb", "4g", 0, 0.3331, 0], ["Y", "4h", 0, 0.1666, 0.5], ["Sb", "2d", 0, 0.5, 0.5], ["Te", "4i", 0.235, 0, 0.7005], ["Te", "8j", 0.2327, 0.3341, 0.7003]], "relaxed_in": "r²SCAN+rVV10", "starting_structure": "a calculated one from the Alexandria database"}, "values": {"band_gap_eV": 2.45, "gap_type": "indirect", "valence_top_at": "near k = (0.22, 0.13, −0.08)", "conduction_bottom_at": "zone-boundary point k = (0, 1, 0)", "least_direct_gap_eV": 2.58, "least_direct_gap_at": "near k = (0, 0.47, 0)", "band_gap_with_spin_orbit_eV": 2.33, "least_direct_gap_with_spin_orbit_eV": 2.38}, "ground_state": {"method": "r²SCAN+rVV10", "program": "dft", "energy_above_hull_meV_per_atom": 2, "band_gap_eV": 2.1, "band_gap_with_spin_orbit_eV": 1.98, "magnetic_order": "none"}, "run_times": {"this_property": ["HSE06 single point with band energies, 2 runs (12 atoms): 13 s (12 k-points, bands at 4 k-points) and 21 s (3×3×3 k-mesh, bands at 9 k-points) on 16 vCPUs (AMD EPYC).", "HSE06+SOC single point with band energies (12 atoms, 12 k-points, bands at 4 k-points): 1.8 min on 32 vCPUs (Intel Xeon).", "Together these used 67 vCPU-minutes."]}}